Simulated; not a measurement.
{"title": "Cl₂ breaking its Cl–Cl bond, on bare α-Al₂O₃(0001)", "sort": "an etchant's dissociation", "process": "chemical etching, by neutral molecules or atoms in a vacuum, with no ions, light or solvent", "equation": "the surface + Cl₂(g) → Cl (on 1 Al) + Cl (on 1 O), with the surface's O83–Al139 formed", "notation": "A star marks an atom that is bound to the rest of the solid, a dot a dangling bond, and (g) one molecule or atom in the gas.", "surface": "bare α-Al₂O₃(0001).", "molecules": ["Cl₂, chlorine"], "series": [{"series": "A molecule breaks one of its bonds on a bare surface (the surface: bare α-Al₂O₃(0001))", "what_changes": "the etchant", "here": "Cl₂"}, {"series": "A molecule breaks one of its bonds on a bare surface (the etchant: Cl₂)", "what_changes": "the surface and its site", "here": "bare α-Al₂O₃(0001)"}], "method": {"slab": "The slab was cut from the bulk crystal, with 4 Al–O₃–Al layers, of which the lowest is held. Its back is bare and relaxed. For this record DFT relaxed all but the 35 held atoms of the slab's 140 (Al₅₆O₈₄), in a periodic cell of 12.58 by 12.58 Å at 120° (1.37 nm²) that is 25 Å high.", "dft": "Plane-wave PAW DFT, with a cutoff of 540 eV (around which the plane waves fade out), the Γ point alone, Gaussian smearing of 0.01 eV and a dipole correction. Each gas is one molecule in a box, at the same cutoff. Structures were converged on r²SCAN+rVV10's own forces, to 0.03 eV/Å unless a doubt says otherwise, by our optimiser, in which a learned potential only chooses the next point. Each energy is then a single point with a search for lower electronic states, magnetic ones included. The values in HSE06-D3(BJ), rev-vdW-DF2, RPBE and ωB97M-V are such single points on r²SCAN+rVV10's structures, and not those methods' own minima or saddles. RPBE has no dispersion term, so can put a state that dispersion binds, as it does a large adsorbed molecule, far too high.", "search": "Paths were searched with the potential PET-MAD (PET-MAD-S 1.6, learned from r²SCAN without spin), with D3(BJ) added. From 2 choices of reacting atoms it relaxed 112 poses with the bonds half made, tried to climb from 18 of them to saddles, and drove the bonds from 10 other starts, and found 10 paths, repeats included. 4 of the lowest paths were then tried in DFT. The record gives one that runs downhill from the gas if there is one, and otherwise the lowest, preferring those without side reactions. Each saddle has a negative curvature in DFT, and was followed down on both sides. A lower path, or another reaction altogether, may exist. Any barrier between the gas and the path's start wasn't searched for in DFT. Beside those counts, a second search from 35 new starts, with another learned potential, offered DFT two further paths. The lowest product was sought from poses of the whole gas, and then by 613 relaxations in another learned potential, with the fragments set down at random sites or as in like cases' products. DFT relaxed 6 of the forms that those searches gave. The times that are listed leave out those searches' runs on the potentials.", "zero_point_terms": "They are harmonic, from the vibrations of 10 atoms at and around the reacting bonds, with all the others held.", "warnings": "The optimiser's points go through the program's interface for dynamics, which can warn of a trajectory's energy whenever the search jumps to an unrelated structure. A real change of electronic state at a given structure shows against its single point, and is then listed as a doubt."}, "known_errors": ["This sort of step hasn't been checked against measurements. Where 17 saddles from the same search were set against experiments, mostly for small molecules on silicon and metals, r²SCAN+rVV10's energy from the gas was off by 0.38 eV on average (70% of their mean size), and too low in 16.", "In a random 44 steps with a whole barrier, a harder search from another seed moved that by a mean 0.04 eV (3%), and lowered no highest saddle by over 0.05 eV, but in two it found only a barrier 0.3 or 0.5 eV (5 or 48%) higher. Of eight with a partial or stray path, it lowered one by 1.05 eV (75% of those barriers' mean). Of 11 with no barrier, it gave a saddle in one. ", "Energies are electronic ones, extrapolated to no smearing, with no zero-point, thermal or entropy terms and no spin–orbit coupling. They hold for this slab and coverage, and the slab's size wasn't varied for this case.", "The usual search tries only some starts, at nearby pairs of sites, so for a dissociation it can miss a much easier route, such as an attack from another side or by a farther atom."], "reacting_bonds": {"mechanism_searched": "One Cl–Cl bond parts. The halves were drawn towards open atoms of the surface, but are free to end anywhere, or to part further.", "site_and_mechanism": "with Cl drawn to Al and Cl to O", "bonds_to_break": ["Cl141–Cl142"], "pairs_that_the_search_drew_together": ["Al134–Cl141", "O118–Cl142"]}, "outcome": "Two saddles were found on the path. The lowest product found is 2 Cl (each on 1 Al). The product's fragments have taken electrons from the slab's valence band, which all but closes its gap. Semilocal DFT tends to spread such holes out, and so probably puts this product too low.", "values": [{"quantity": "barrier", "definition": "The energy of saddle 2 less that of intermediate 1. It's the path's largest rise from a minimum to a later saddle. Each method takes its own largest such value, among the sound states that it calculated, so in rev-vdW-DF2 it's from the path's start to saddle 2.", "eV": {"r²SCAN+rVV10": 0.4, "HSE06-D3(BJ)": 0.4, "rev-vdW-DF2": 0.41, "RPBE": 0.61, "ωB97M-V": 0.43}, "agreement": "The slab's 4 methods with dispersion span 0.03 eV, or 7% of r²SCAN+rVV10's value.", "zero_point_term_to_add_eV": {"r²SCAN+rVV10": -0.01}}, {"quantity": "saddle's energy from the gas", "definition": "The energy of saddle 2 less that of the reactants apart. It's negative where the saddle lies below the gas's level.", "eV": {"r²SCAN+rVV10": -0.27, "HSE06-D3(BJ)": -0.16, "rev-vdW-DF2": -0.23, "RPBE": 0.37, "ωB97M-V": 0.06}, "agreement": "The slab's 4 methods with dispersion disagree on the sign, and span 0.33 eV, or 122% of r²SCAN+rVV10's value. RPBE, without dispersion, has the opposite sign to r²SCAN+rVV10.", "zero_point_term_to_add_eV": {"r²SCAN+rVV10": 0.01}}, {"quantity": "reverse barrier", "definition": "The energy of saddle 2 less that of the path's end. It's the largest such rise on the way back from the path's end.", "eV": {"r²SCAN+rVV10": 0.69, "HSE06-D3(BJ)": 0.81, "rev-vdW-DF2": 0.53, "RPBE": 0.56, "ωB97M-V": 0.97}, "agreement": "The slab's 4 methods with dispersion span 0.44 eV, or 64% of r²SCAN+rVV10's value.", "zero_point_term_to_add_eV": {"r²SCAN+rVV10": -0.02}}, {"quantity": "adsorption energy", "definition": "The energy of intermediate 1 less that of the reactants apart. It's negative where the gas binds, before it reacts. Only places near the reacting sites were searched.", "eV": {"r²SCAN+rVV10": -0.67, "HSE06-D3(BJ)": -0.57, "rev-vdW-DF2": -0.64, "RPBE": -0.23, "ωB97M-V": -0.37}, "agreement": "The slab's 4 methods with dispersion agree on the sign, and span 0.30 eV, or 45% of r²SCAN+rVV10's value. RPBE, without dispersion, has the same sign as r²SCAN+rVV10.", "zero_point_term_to_add_eV": {"r²SCAN+rVV10": 0.02}}, {"quantity": "reaction energy", "definition": "The energy of the path's end less that of the reactants apart. It's negative where the step releases energy. The product is the minimum in which this path ends, and may not be the lowest.", "eV": {"r²SCAN+rVV10": -0.96, "HSE06-D3(BJ)": -0.97, "rev-vdW-DF2": -0.77, "RPBE": -0.19, "ωB97M-V": -0.91}, "agreement": "The slab's 4 methods with dispersion agree on the sign, and span 0.20 eV, or 21% of r²SCAN+rVV10's value. RPBE, without dispersion, has the same sign as r²SCAN+rVV10.", "zero_point_term_to_add_eV": {"r²SCAN+rVV10": 0.03}}, {"quantity": "reaction energy to the lowest product found", "definition": "The energy of the same bond's splitting, to the lowest product of a separate search over sites and conformers, which a learned potential proposed and DFT relaxed. No path to that product was calculated. This case's series take this value. In it Cl141 is bonded to Al134; Cl142 is bonded to Al136. r²SCAN+rVV10 chose that product, and in HSE06-D3(BJ) the record's other one is lower.", "eV": {"r²SCAN+rVV10": -1.08, "HSE06-D3(BJ)": 0.25, "rev-vdW-DF2": -1.26, "RPBE": -1.07}, "agreement": "The slab's 3 methods with dispersion disagree on the sign, and span 1.51 eV, or 140% of r²SCAN+rVV10's value. RPBE, without dispersion, has the same sign as r²SCAN+rVV10."}], "rate_constants": {"about": "log₁₀ of rates in s⁻¹ over one saddle at one site, by harmonic transition-state theory. Each takes its method's energies, and r²SCAN+rVV10's quantum vibrations of the atoms that the zero-point terms cover, with those under 50 cm⁻¹ raised to that. The spread is that of the methods with dispersion. It isn't the whole error, since tunnelling, other paths, anharmonic motion and the other atoms' entropy are left out. None is given where a barrier is too low for the theory, or from a molecule that the method binds by under 3kT. They haven't been checked against measurements, and aren't rates of growth or etching.", "tables": [{"of": "From the gas over saddle 2. It's for a free site and an ideal gas at 1 Torr, and holds while adsorbed molecules mostly desorb again. None is given where they would mostly fill the site.", "rates": [{"celsius": 25, "log10_per_second": {"r²SCAN+rVV10": null, "HSE06-D3(BJ)": 4.2, "rev-vdW-DF2": null, "RPBE": -4.9, "ωB97M-V": 0.4}}, {"celsius": 250, "log10_per_second": {"r²SCAN+rVV10": 4.3, "HSE06-D3(BJ)": 3.3, "rev-vdW-DF2": 4.0, "RPBE": -1.9, "ωB97M-V": 1.1}, "spread_in_decades": 3.2}, {"celsius": 600, "log10_per_second": {"r²SCAN+rVV10": 3.6, "HSE06-D3(BJ)": 3.0, "rev-vdW-DF2": 3.4, "RPBE": -0.1, "ωB97M-V": 1.7}, "spread_in_decades": 1.9}]}, {"of": "From intermediate 1 over saddle 2. The molecule can desorb instead, so this doesn't rank gases by how readily they react.", "rates": [{"celsius": 25, "log10_per_second": {"r²SCAN+rVV10": 5.7, "HSE06-D3(BJ)": 5.7, "rev-vdW-DF2": 5.6, "RPBE": 2.2, "ωB97M-V": 5.1}, "spread_in_decades": 0.6}, {"celsius": 250, "log10_per_second": {"r²SCAN+rVV10": 8.5, "HSE06-D3(BJ)": 8.5, "rev-vdW-DF2": 8.5, "RPBE": 6.6, "ωB97M-V": 8.2}, "spread_in_decades": 0.3}, {"celsius": 600, "log10_per_second": {"r²SCAN+rVV10": 10.1, "HSE06-D3(BJ)": 10.1, "rev-vdW-DF2": 10.1, "RPBE": null, "ωB97M-V": 9.9}, "spread_in_decades": 0.2}]}, {"of": "Backwards from the path's end over saddle 2.", "rates": [{"celsius": 25, "log10_per_second": {"r²SCAN+rVV10": 1.4, "HSE06-D3(BJ)": -0.5, "rev-vdW-DF2": 4.2, "RPBE": 3.7, "ωB97M-V": -3.3}, "spread_in_decades": 7.5}, {"celsius": 250, "log10_per_second": {"r²SCAN+rVV10": 6.5, "HSE06-D3(BJ)": 5.4, "rev-vdW-DF2": 8.0, "RPBE": 7.7, "ωB97M-V": 3.8}, "spread_in_decades": 4.2}, {"celsius": 600, "log10_per_second": {"r²SCAN+rVV10": 9.1, "HSE06-D3(BJ)": 8.5, "rev-vdW-DF2": 10.1, "RPBE": 9.9, "ωB97M-V": 7.5}, "spread_in_decades": 2.6}]}]}, "notes": ["Where two minima follow each other on the path, the saddle between them wasn't located. They can differ in conformation or in bonding.", "In the potential, 9 of the 10 paths that were found reached the product with no saddle."], "states": {"about": "All of these are r²SCAN+rVV10's, unless a key names another method. An atom's number is its place in the cell, and a bonded neighbour is any atom within about 1.3 times the sum of the covalent radii, which at a saddle can be a mere contact. Energies count from the surface before the step, with any arriving gas far away. An imaginary wavenumber is from DFT's curvature along a direction that the optimiser's model gave, so its size is a lower limit. A slab's gap and edges are those of the whole thin slab at its k-points, surface states and underside included, so they aren't the material's own. Where a molecule has no bound empty level, its LUMO is a state of its box. The dipole is the whole cell's, and is positive where its positive end is on top.", "in_order": [{"state": "the surface before the step", "is": "a minimum", "bonded_neighbours_Å": {"O118": "Al139 1.69, Al107 1.80, Al104 1.89", "Al134": "O113 1.69, O132 1.69, O121 1.69"}, "bader_charges_e": {"O118": -1.71, "Al134": 2.55}, "gap_eV": {"r²SCAN+rVV10": 5.37, "HSE06-D3(BJ)": 6.18}, "band_edges_from_the_vacuum_eV": {"r²SCAN+rVV10": {"highest_filled": -6.65, "lowest_empty": -1.29}, "HSE06-D3(BJ)": {"highest_filled": -7.37, "lowest_empty": -1.19}}, "dipole_e_Å": 0.01}, {"state": "the arriving gas", "is": "a molecule of Cl₂", "lengths_Å": {"Cl141–Cl142": 1.99}, "bonded_neighbours_Å": {"Cl141": "Cl142 1.99", "Cl142": "Cl141 1.99"}, "bader_charges_e": {"Cl141": 0.0, "Cl142": 0.0}, "homo_lumo_gap_eV": {"r²SCAN+rVV10": 3.47, "HSE06-D3(BJ)": 4.75}}, {"state": "the path's start", "is": "a minimum", "energy_eV": -0.67, "lengths_Å": {"Cl141–Cl142": 2.07, "Al134–Cl141": 6.04, "O118–Cl142": 2.41}, "bonded_neighbours_Å": {"O118": "Al139 1.73, Al107 1.81, Al104 1.91", "Al134": "O113 1.69, O121 1.69, O132 1.69, Al71 3.15", "Cl141": "Cl142 2.07", "Cl142": "Cl141 2.07, Al139 2.36"}, "bader_charges_e": {"O118": -1.58, "Al134": 2.55, "Cl141": -0.08, "Cl142": -0.08, "sum over the atoms from the gas": -0.17}, "gap_eV": {"r²SCAN+rVV10": 2.3, "HSE06-D3(BJ)": 3.41}, "dipole_e_Å": 0.0, "other_bonds_since_the_reactants": "Al139–Cl142 formed"}, {"state": "saddle 1", "is": "a saddle", "energy_eV": -0.36, "lengths_Å": {"Cl141–Cl142": 2.01, "Al134–Cl141": 4.9, "O118–Cl142": 2.94}, "imaginary_wavenumber_per_cm": 67, "bonded_neighbours_Å": {"O118": "Al139 1.69, Al107 1.80, Al104 1.90", "Al134": "O113 1.69, O121 1.69, O132 1.69", "Cl141": "Cl142 2.01", "Cl142": "Cl141 2.01"}, "bader_charges_e": {"O118": -1.7, "Al134": 2.55, "Cl141": -0.05, "Cl142": 0.0, "sum over the atoms from the gas": -0.04}, "gap_eV": {"r²SCAN+rVV10": 2.88, "HSE06-D3(BJ)": 4.14}, "dipole_e_Å": -0.06}, {"state": "intermediate 1", "is": "a minimum", "energy_eV": -0.67, "lengths_Å": {"Cl141–Cl142": 2.07, "Al134–Cl141": 3.86, "O118–Cl142": 3.46}, "bonded_neighbours_Å": {"O118": "Al139 1.69, Al107 1.80, Al104 1.89", "Al134": "O113 1.69, O121 1.69, O132 1.73, Cl142 2.36", "Cl141": "Cl142 2.07", "Cl142": "Cl141 2.07, Al134 2.36"}, "bader_charges_e": {"O118": -1.71, "Al134": 2.56, "Cl141": -0.08, "Cl142": -0.08, "sum over the atoms from the gas": -0.17}, "gap_eV": {"r²SCAN+rVV10": 2.32, "HSE06-D3(BJ)": 3.44}, "dipole_e_Å": 0.0, "other_bonds_since_the_reactants": "Al134–Cl142 formed"}, {"state": "intermediate 2", "is": "a minimum", "energy_eV": -0.67, "lengths_Å": {"Cl141–Cl142": 2.07, "Al134–Cl141": 2.35, "O118–Cl142": 5.31}}, {"state": "saddle 2", "is": "a saddle", "energy_eV": -0.27, "lengths_Å": {"Cl141–Cl142": 2.13, "Al134–Cl141": 2.53, "O118–Cl142": 2.35}, "imaginary_wavenumber_per_cm": 71, "bonded_neighbours_Å": {"O118": "Al139 1.73, Al107 1.82, Al104 1.92", "Al134": "O113 1.71, O132 1.72, O121 1.72, Cl141 2.53, Cl142 2.64", "Cl141": "Cl142 2.13, Al134 2.53", "Cl142": "Cl141 2.13, Al134 2.64"}, "bader_charges_e": {"O118": -1.56, "Al134": 2.56, "Cl141": -0.23, "Cl142": 0.04, "sum over the atoms from the gas": -0.2}, "gap_eV": {"r²SCAN+rVV10": 1.9, "HSE06-D3(BJ)": 3.07}, "dipole_e_Å": -0.09, "other_bonds_since_the_reactants": "O83–Al139 and O98–Al139 formed"}, {"state": "the path's end", "is": "a minimum", "energy_eV": -0.96, "lengths_Å": {"Cl141–Cl142": 3.44, "Al134–Cl141": 2.14, "O118–Cl142": 1.69}, "bonded_neighbours_Å": {"O118": "Cl142 1.69, Al139 1.84, Al107 1.91, Al104 2.07", "Al134": "O113 1.74, O121 1.77, O132 1.77, Cl141 2.14", "Cl141": "Al134 2.14", "Cl142": "O118 1.69"}, "bader_charges_e": {"O118": -1.21, "Al134": 2.56, "Cl141": -0.86, "Cl142": 0.28, "sum over the atoms from the gas": -0.57}, "gap_eV": {"r²SCAN+rVV10": 3.02, "HSE06-D3(BJ)": 4.4}, "dipole_e_Å": -0.71, "other_bonds_since_the_reactants": "O83–Al139, O90–Al139 and O98–Al139 formed"}]}, "structures": {"about": "Positions in Å of the reacting groups and the atoms that hold them, with the vacuum along +z. The minima and saddles are r²SCAN+rVV10's. The slab is periodic in its plane, so two bonded atoms may be printed a cell apart.", "the path's start": "Al71 0.90 2.59 9.58; Al104 -1.80 2.07 11.45; Al107 -0.90 4.68 11.74; O113 2.48 2.00 12.62; O118 -2.04 3.57 12.59; O121 0.61 4.25 12.62; O132 -0.41 1.53 12.62; Al134 0.90 2.59 12.73; Al139 -3.62 4.16 12.97; Cl141 -3.34 3.92 16.82; Cl142 -2.47 3.64 14.96", "saddle 1": "Al71 0.90 2.59 9.59; Al104 -1.80 2.07 11.45; Al107 -0.89 4.67 11.75; O113 2.47 2.01 12.63; O118 -2.02 3.55 12.62; O121 0.62 4.25 12.62; O132 -0.40 1.53 12.61; Al134 0.90 2.60 12.81; Al139 -3.59 4.15 12.78; Cl141 -1.19 2.47 17.24; Cl142 -1.31 2.41 15.23", "saddle 2": "Al71 0.91 2.59 9.61; Al104 -1.75 2.06 11.47; Al107 -0.86 4.66 11.76; O113 2.44 2.01 12.63; O118 -2.05 3.58 12.61; O121 0.65 4.21 12.58; O132 -0.35 1.55 12.57; Al134 0.90 2.60 13.09; Al139 -3.64 4.18 12.25; Cl141 0.76 2.64 15.62; Cl142 -1.07 3.25 14.73", "the path's end": "Al71 0.92 2.59 9.63; Al104 -1.73 2.01 11.43; Al107 -0.81 4.70 11.75; O113 2.41 2.02 12.55; O118 -2.10 3.63 12.67; O121 0.63 4.19 12.60; O132 -0.37 1.60 12.57; Al134 0.93 2.58 13.28; Al139 -3.71 4.22 12.02; Cl141 1.10 2.49 15.40; Cl142 -2.01 3.51 14.35"}, "run_times": ["search for the step's paths with the learned potential PET-MAD and D3(BJ) (142 atoms): 4,160 s on 16 vCPUs (AMD EPYC).", "starts for a second search with the learned potential PET-MAD and D3(BJ) (142 atoms): 439 s on 8 vCPUs (AMD EPYC).", "searches for saddles and their ends with a learned potential, and not DFT (142 atoms): 48 s on one shared H100.", "single points on a second search's paths with the learned potential PET-MAD and D3(BJ) (142 atoms): 90 s on 4 vCPUs (AMD EPYC).", "r²SCAN+rVV10 relaxation, with the learned potential PET-MAD choosing the steps, 12 runs (140 to 142 atoms): 33 to 538 s each on 16 vCPUs (AMD EPYC, AMD EPYC 9755, Intel Xeon 6975P-C, Intel Xeon Platinum 8488C).", "r²SCAN+rVV10 single point, with a search for lower electronic states, 18 runs (140 to 142 atoms): 41 to 729 s each on 16 vCPUs (AMD EPYC, AMD EPYC 9755, Intel Xeon, Intel Xeon 6975P-C, Intel Xeon Platinum 8488C).", "r²SCAN+rVV10 relaxation of a molecule in the DFT code, with the learned potential PET-MAD choosing the steps (2 atoms): 11 s on 8 vCPUs (AMD EPYC).", "r²SCAN+rVV10 single point of a molecule in the DFT code, with a search for lower electronic states (2 atoms): 11 s on 8 vCPUs (AMD EPYC).", "r²SCAN+rVV10 search for saddles and their ends in the DFT code, with the learned potential PET-MAD choosing the steps (142 atoms): 3,007 s on 16 vCPUs (AMD EPYC).", "rev-vdW-DF2 single point, with a search for lower electronic states, 2 runs (140 to 142 atoms): 55 to 226 s each on 16 vCPUs (AMD EPYC 9755, Intel Xeon).", "RPBE single point, with a search for lower electronic states, 2 runs (140 to 142 atoms): 24 to 129 s each on 16 vCPUs (Intel Xeon, Intel Xeon 6975P-C).", "HSE06-D3(BJ) single point, with a search for lower electronic states (142 atoms): 24 s on one H100.", "rev-vdW-DF2 single point of a molecule in the DFT code, with a search for lower electronic states (2 atoms): 10 s on 8 vCPUs (AMD EPYC).", "RPBE single point of a molecule in the DFT code, with a search for lower electronic states (2 atoms): 5 s on 8 vCPUs (AMD EPYC).", "HSE06-D3(BJ) single point of a molecule in the DFT code, with a search for lower electronic states (2 atoms): 11 s on 8 vCPUs (AMD EPYC).", "ωB97M-V single point of a molecule in the DFT code, with a search for lower electronic states (2 atoms): 27 s on 8 vCPUs (AMD EPYC).", "HSE06-D3(BJ) single point, with a search for lower electronic states (140 atoms): 11 s on one H200.", "ωB97M-V single point, with a search for lower electronic states (140 atoms): 16 s on one H200.", "rev-vdW-DF2 single points on 5 structures in the DFT code, with a search for lower electronic states (142 atoms): 189 s on 16 vCPUs (AMD EPYC).", "RPBE single points on 5 structures in the DFT code, with a search for lower electronic states (142 atoms): 113 s on 16 vCPUs (AMD EPYC).", "HSE06-D3(BJ) single points on 5 structures in the DFT code, with a search for lower electronic states (142 atoms): 63 s on one H200.", "ωB97M-V single points on 5 structures in the DFT code, with a search for lower electronic states (142 atoms): 94 s on one H200.", "r²SCAN+rVV10 force constants by finite differences in the DFT code, 6 runs (140 to 142 atoms): 377 to 683 s each on 16 vCPUs (AMD EPYC, Intel Xeon).", "r²SCAN+rVV10 force constants by finite differences in the DFT code (2 atoms): 37 s on 8 vCPUs (AMD EPYC)."]}